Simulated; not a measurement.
{"formula": "RbBr", "space_group": "Fm-3m", "property": "relaxed structure and ground state", "method": {"name": "PBE", "program": "VASP 6.6.1", "in_general": "The crystal is relaxed with density functional theory in VASP, a plane-wave PAW code, using PBE, a GGA functional, with spin. DFT starts from a learned potential's guess (PET-MAD or PET-OMat) where that lies near the starting structure, and from the starting structure too where the guess goes far. A few collinear magnetic orders are tried wherever a moment survives, and the relaxation keeps the starting symmetry unless such an order lowers it. All this is at 0 K, for perfectly ordered crystals, without zero-point energy, spin–orbit coupling, a Hubbard U or long-range dispersion forces. VASP gives the energies, forces and stresses, and our own optimiser moves the atoms and the cell, with the stress corrected for the finite cutoff."}, "values": {"volume_Å3_per_atom": 43.21, "density_g_per_cm3": 3.18, "formation_energy_eV_per_atom": -1.768, "band_gap_eV": 4.18, "least_direct_gap_eV": 4.18, "magnetic_order": "none"}, "structure": {"cell": {"a": 7.018}, "sites": [["Rb", "4a", 0, 0, 0], ["Br", "4b", 0.5, 0.5, 0.5]], "relaxed_in": "PBE", "starting_structure": "a measured one from the Crystallography Open Database", "before_relaxation": {"space_group": "Fm-3m", "cell": {"a": 6.877}, "sites": [["Rb", "4a", 0, 0, 0], ["Br", "4b", 0.5, 0.5, 0.5]]}}, "measured": ["Measured at an unlisted temperature: a = 6.877 Å (source paper unknown; COD 9009737). That cell is probably in the old kX units, and so may be 0.2% too short. The relaxed volume is 6.3% larger.", "That cell is probably in kX units, and so 0.2% too short, which makes its volume 0.6% too small."], "notes_on_the_results": {"notes": ["Relaxed RbBr: space group Fm-3m, 2 atoms in the primitive cell, 43.21 Å³ per atom, 3.18 g/cm³", "Neighbours: Rb has 6 Br at 3.51 Å [RbBr₆ octahedron]. Br has 6 Rb at 3.51 Å.", "Formation energy: −1.768 eV per atom, from bcc Rb (space group Im-3m) and solid Br₂ (space group Cmce).", "Magnetism: no moments survive from a start with parallel spins.", "Band gap (PBE): 4.18 eV, direct, at Γ."]}, "run_times": {"this_calculation": ["VASP, PBE single point (2 atoms, 4×4×4 k-mesh, spin-polarised, light settings): 14 s on 16 vCPUs (Intel Xeon).", "The learned potential PET-OMat, finite-difference Hessian to precondition DFT's relaxation, 2 runs (2 atoms): 7 to 8 s each on 4 vCPUs.", "VASP, PBE relaxation, 2 runs (2 atoms, 3 steps): 14 s (4×4×4 k-mesh) and 15 s (6×6×6 k-mesh) on 16 vCPUs.", "VASP, PBE single point with band energies (2 atoms, 5×5×5 k-mesh, bands at 49 k-points): 15 s on 16 vCPUs (AMD EPYC).", "Together these used 16 vCPU-minutes."]}}